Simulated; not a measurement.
{"property": "core-level binding energies and their shifts (XPS)", "surface": "bare NiAl(110)", "species": "SOCl2 (thionyl chloride), after a reaction on the surface. It is split into OS (bonded to the surface's Al and Ni) and 2 × Cl (bonded to the surface's Al and Ni). Within the adsorbate 2 S–Cl bonds opened.", "structure_from": "r²SCAN+rVV10 in our DFT code relaxed it, after a search with a learned potential. That search was for the whole adsorbate and met this product on the way, so other products may lie lower, and the barrier to it wasn't calculated. In that functional it lies at -5.06 eV from the clean slab and the free adsorbate.", "series": ["Core levels of the products of the adsorption of chlorinating gases on bare NiAl(110), changing the gas", "Core levels of the products of the adsorption of compounds of S on bare NiAl(110), changing the ligands", "Core levels of the products of the adsorption of SOCl2 on bare silicides and aluminides, changing the compound"], "slab": "The slab was cut from the bulk crystal, with 4 atomic layers. The lowest 2 are held at the bulk's places. Here its cell has 32 Ni, 32 Al, S, O and 2 Cl in all, on 0.92 nm², which makes 1.08 of the added species per nm².", "definition": "A binding energy is the energy that takes one electron out of that atom's core shell, with the other electrons relaxed and the nuclei held, as in the main line of an X-ray photoelectron spectrum (XPS). It counts from the Fermi level. For a shift from a gas, the clean face's work function is added. A shift is this line less the other, so that a positive one is a higher binding energy. Its initial-state part is the change in the depth of the shell's Kohn–Sham level without a hole, and its final-state part is the rest, which is negative where the hole is better screened. Satellites, multiplets and vibrations are left out.", "method": "Plane-wave PAW DFT in VASP 6.6.1, in r²SCAN, RPBE and PBEsol, all on that one structure, with a cutoff of 450 eV, real-space projectors, Gaussian smearing of 0.15 eV, a Γ-centred 3×3 mesh, and the Coulomb kernel cut off across the vacuum. The PAW files are Ni, Al_GW, S_GW, O and Cl_GW. Each energy is the difference of two self-consistent total energies, with and without the hole (ΔSCF). The hole is spherical and has no spin, and the rest of the core is frozen. The runs have no spin. The electron goes to the Fermi level. Our own classical correction, for a charge and its mirror image with the calculated dipole, takes out the repulsion of the hole's periodic images. Charges are Bader's, from critic2, and count the hole's own. They're only a rough guide to a shift, since a hole makes its atom's basin swell, and the border between two atoms of one element moves easily. So a species' gain of Bader electrons overstates what the hole draws from the slab, most of all where its atom is bonded to the surface. A bond here is a distance within about 0.4 Å of the sum of two covalent radii.", "scale": "The calculation gives only differences, so each functional is made to match one measured line of each element, which no shift depends on: Cl 2p3/2 at 207.39 eV in HCl gas (as given by Beach, 1985); S 2p3/2 at 170.2 eV in H2S gas (as given by Jolly, 1980); O 1s at 539.9 eV in H2O gas (as given by Ozaki et al., 2016); Ni 2p3/2 at 852.8 eV from the Fermi level in NiAl (as given by Hsu et al., 1988); Al 2p3/2 at 72.7 eV from the Fermi level in aluminium (as given by Preobrajenski et al., 2021).", "known_errors": "Our lab check was on faces of metals, clean and with atoms or small molecules. r²SCAN missed 19 measured shifts of the substrate's own top atoms by 0.07 eV on average, or 20% of their mean size (RPBE by 0.06 eV and PBEsol by 0.06 eV), and by 0.1 at most, and had the right sign in 15 of the 15 of 0.2 eV or more. It missed 34 binding energies by 0.20 eV on average, or 0.05% (RPBE by 0.26 eV and PBEsol by 0.27 eV), and by 0.7 at most. In a change of those from one species or surface to another it missed by 0.29 eV, or 23% of the changes' mean size. That met our own marks. It had no case like this one, with such a species on this sort of substrate, so these values' errors may be larger. The scale of Al is set in a metallic crystal, and carries over to other materials less well. On such scales r²SCAN's binding energies of gases were off from measurements by -0.1 to +0.1 eV for Sn, -1.2 to -0.3 eV for Ti, -1.1 to -0.3 eV for Cr, +0.3 to +0.4 eV for Fe and +0.2 to +0.9 eV for Co (at most 0.3%), and no other element was tested. A distance between such a line and another element's has that error too, and shifts between like compounds should be surer. On the molecules by which we chose the PAW files, r²SCAN's shifts differed on average from those of all-electron PySCF, whose whole core relaxes, by 0.09 eV for Cl (3%; 7 molecules; 0.03 eV in the final-state part alone), 0.29 eV for S (6%; 6 molecules; 0.05 eV in the final-state part alone), 0.03 eV for O (2%; 8 molecules; 0.05 eV in the final-state part alone), 0.08 eV for Ni (8%; 3 molecules; 0.23 eV in the final-state part alone) and 0.15 eV for Al (6%; 6 molecules; 0.09 eV in the final-state part alone). In tests on Al, Cu or Ru, a line moved by 0.02 eV on average and 0.07 at most with the holes twice as far apart, at the same coverage (6 holes, in PBEsol); by 0.01 eV on average and 0.02 at most with a finer k-mesh (6 holes, in PBEsol); by 0.04 eV on average and 0.14 at most with a cutoff of 600 eV and exact projectors (6 holes, in r²SCAN). At the top of a tall species the holes' distance moved one by 0.11 eV. No thicker slab of a metal was tested. No shift of a surface species from a free molecule was checked against measurements, and such a one also has the error of the face's vacuum level. The lines are for this coverage, and include the field of the species in the other cells. In three PBEsol tests outside metals, a quarter of the coverage moved a line by 0.14 to 0.37 eV, or 14 to 27% of the species' change to the vacuum level. A line also depends on its structure: bonds 0.02 Å shorter moved one molecule's Hf 4f by 0.22 eV.", "not_calculated": "The lines of 3 further sorts of atom in or beside the species.", "substrate": {"about": "Its own lines are of a hole in a supercell of 128 atoms of the bulk crystal, at the slab's calculated lattice. The scales' crystals have lattices of their own, so even a pure metal's line can differ a little from the one that sets its scale.", "binding_energy_eV": {"Ni 2p3/2": {"r²SCAN": 852.87, "RPBE": 852.87, "PBEsol": 852.87}, "Al 2p3/2": {"r²SCAN": 72.42, "RPBE": 72.48, "PBEsol": 72.46}}, "clean_face's_work_function_eV": {"r²SCAN": 4.83, "RPBE": 4.62, "PBEsol": 4.81}, "work_function_with_the_species_in_r²SCAN_eV": 5.08}, "lines": [{"line": "Cl 2p3/2", "atom": "Cl1", "which_is": "Cl, bonded to Al and 2 Ni of the surface", "atoms_like_it_with_itself": 1, "bond_lengths_ang": {"surface Al": [2.32], "surface Ni": [2.45, 2.47]}, "height_over_the_clean_face's_outermost_heavy_atom_ang": 1.7, "binding_energy_eV": {"r²SCAN": 198.85, "RPBE": 198.89, "PBEsol": 198.93}, "shifts": [{"from": "free SOCl2's Cl bonded to S", "eV": {"r²SCAN": -2.75, "RPBE": -2.82, "PBEsol": -2.68}, "initial-state_part_in_r²SCAN_eV": 0.06, "final-state_part_in_r²SCAN_eV": -2.81}], "in_r²SCAN": {"bader_charge_without_and_with_the_hole_e": [-0.7, -0.13], "species'_gain_of_bader_electrons_with_the_hole": 0.47, "correction_for_the_hole's_images_already_included_eV": -0.01}}, {"line": "S 2p3/2", "atom": "S2", "which_is": "S in OS, bonded to O, and to Ni and Al of the surface", "atoms_like_it_with_itself": 1, "bond_lengths_ang": {"O": [1.65], "surface Ni": [2.17], "surface Al": [2.35]}, "height_over_the_clean_face's_outermost_heavy_atom_ang": 1.7, "binding_energy_eV": {"r²SCAN": 162.6, "RPBE": 162.63, "PBEsol": 162.7}, "shifts": [{"from": "free SOCl2's S bonded to O and 2 Cl", "eV": {"r²SCAN": -6.97, "RPBE": -6.84, "PBEsol": -6.65}, "initial-state_part_in_r²SCAN_eV": -3.43, "final-state_part_in_r²SCAN_eV": -3.54}], "in_r²SCAN": {"bader_charge_without_and_with_the_hole_e": [0.0, -0.03], "species'_gain_of_bader_electrons_with_the_hole": 0.77, "correction_for_the_hole's_images_already_included_eV": 0.0}}, {"line": "O 1s", "atom": "O3", "which_is": "O in OS, bonded to S, and to Al of the surface", "atoms_like_it_with_itself": 1, "bond_lengths_ang": {"S": [1.65], "surface Al": [1.79]}, "height_over_the_clean_face's_outermost_heavy_atom_ang": 1.8, "binding_energy_eV": {"r²SCAN": 529.96, "RPBE": 529.97, "PBEsol": 530.13}, "shifts": [{"from": "free SOCl2's O bonded to S", "eV": {"r²SCAN": -4.35, "RPBE": -4.43, "PBEsol": -4.26}, "initial-state_part_in_r²SCAN_eV": -1.3, "final-state_part_in_r²SCAN_eV": -3.05}], "in_r²SCAN": {"bader_charge_without_and_with_the_hole_e": [-1.3, -0.82], "species'_gain_of_bader_electrons_with_the_hole": 0.71, "correction_for_the_hole's_images_already_included_eV": -0.01}}, {"line": "Cl 2p3/2", "atom": "Cl4", "which_is": "Cl, bonded to 2 Al and Ni of the surface", "atoms_like_it_with_itself": 1, "bond_lengths_ang": {"surface Al": [2.35, 2.59], "surface Ni": [2.4]}, "height_over_the_clean_face's_outermost_heavy_atom_ang": 1.8, "binding_energy_eV": {"r²SCAN": 198.77, "RPBE": 198.79, "PBEsol": 198.83}, "shifts": [{"from": "free SOCl2's Cl bonded to S", "eV": {"r²SCAN": -2.83, "RPBE": -2.92, "PBEsol": -2.78}, "initial-state_part_in_r²SCAN_eV": -0.11, "final-state_part_in_r²SCAN_eV": -2.72}], "in_r²SCAN": {"bader_charge_without_and_with_the_hole_e": [-0.76, -0.14], "species'_gain_of_bader_electrons_with_the_hole": 0.45, "correction_for_the_hole's_images_already_included_eV": -0.01}}, {"line": "Ni 2p3/2", "atom": "Ni5", "which_is": "surface Ni bonded to 6 Al and 3 Ni, and to Cl of the species", "atoms_like_it_with_itself": 1, "bond_lengths_ang": {"Al": [2.34, 2.41, 2.42, 2.49, 2.53, 2.54], "Ni": [2.74, 2.76, 2.76], "species Cl": [2.4]}, "height_over_the_clean_face's_outermost_heavy_atom_ang": -0.2, "binding_energy_eV": {"r²SCAN": 852.46, "RPBE": 852.47, "PBEsol": 852.47}, "shifts": [{"from": "the substrate's own line", "eV": {"r²SCAN": -0.41, "RPBE": -0.41, "PBEsol": -0.4}, "initial-state_part_in_r²SCAN_eV": -0.36, "final-state_part_in_r²SCAN_eV": -0.05}], "in_r²SCAN": {"bader_charge_without_and_with_the_hole_e": [-1.47, -0.7], "correction_for_the_hole's_images_already_included_eV": 0.0}}, {"line": "Al 2p3/2", "atom": "Al6", "which_is": "surface Al bonded to 6 Ni and 4 Al, and to Cl of the species", "atoms_like_it_with_itself": 2, "bond_lengths_ang": {"Ni": [2.42, 2.47, 2.49, 2.49, 2.52, 2.56], "Al": [2.79, 2.9, 2.93, 2.97], "species Cl": [2.59]}, "height_over_the_clean_face's_outermost_heavy_atom_ang": 0.0, "binding_energy_eV": {"r²SCAN": 72.58, "RPBE": 72.63, "PBEsol": 72.63}, "shifts": [{"from": "the substrate's own line", "eV": {"r²SCAN": 0.16, "RPBE": 0.15, "PBEsol": 0.18}, "initial-state_part_in_r²SCAN_eV": 0.43, "final-state_part_in_r²SCAN_eV": -0.27}], "in_r²SCAN": {"bader_charge_without_and_with_the_hole_e": [1.68, 0.16], "range_of_the_like_atoms'_initial-state_shifts_from_this_one_eV": [0.0, 0.24], "correction_for_the_hole's_images_already_included_eV": 0.0}}, {"line": "Ni 2p3/2", "atom": "Ni7", "which_is": "surface Ni bonded to 6 Al and 3 Ni, and to S of the species", "atoms_like_it_with_itself": 1, "bond_lengths_ang": {"Al": [2.36, 2.38, 2.41, 2.46, 2.53, 2.75], "Ni": [2.67, 2.79, 2.86], "species S": [2.17]}, "height_over_the_clean_face's_outermost_heavy_atom_ang": -0.2, "binding_energy_eV": {"r²SCAN": 852.95, "RPBE": 852.93, "PBEsol": 852.92}, "shifts": [{"from": "the substrate's own line", "eV": {"r²SCAN": 0.07, "RPBE": 0.06, "PBEsol": 0.05}, "initial-state_part_in_r²SCAN_eV": 0.12, "final-state_part_in_r²SCAN_eV": -0.05}], "in_r²SCAN": {"bader_charge_without_and_with_the_hole_e": [-1.42, -0.75], "correction_for_the_hole's_images_already_included_eV": 0.0}}, {"line": "Ni 2p3/2", "atom": "Ni8", "which_is": "surface Ni bonded to 6 Al and 4 Ni, and to Cl of the species", "atoms_like_it_with_itself": 2, "bond_lengths_ang": {"Al": [2.37, 2.39, 2.45, 2.49, 2.55, 2.59], "Ni": [2.72, 2.73, 2.85, 2.86], "species Cl": [2.47]}, "height_over_the_clean_face's_outermost_heavy_atom_ang": -0.2, "binding_energy_eV": {"r²SCAN": 852.51, "RPBE": 852.52, "PBEsol": 852.52}, "shifts": [{"from": "the substrate's own line", "eV": {"r²SCAN": -0.36, "RPBE": -0.36, "PBEsol": -0.35}, "initial-state_part_in_r²SCAN_eV": -0.4, "final-state_part_in_r²SCAN_eV": 0.04}], "in_r²SCAN": {"bader_charge_without_and_with_the_hole_e": [-1.4, -0.64], "range_of_the_like_atoms'_initial-state_shifts_from_this_one_eV": [0.0, 0.09], "correction_for_the_hole's_images_already_included_eV": 0.0}}], "agreement_of_the_functionals": {"shifts_whose_sign_they_agree_on": 7, "shifts_whose_sign_they_disagree_on": 0, "other_shifts_within_0.1_eV_of_zero_in_one_or_more": 1, "their_mean_span": "0.10 eV, or 5% of the shifts' mean size"}, "clean_face's_top_atoms'_binding_energies_in_r²SCAN_eV": ["Al bonded to 6 Ni and 4 Al, 0.0 Å deep: 72.25", "Ni bonded to 6 Al and 4 Ni, 0.2 Å deep: 852.50", "Al bonded to 8 Ni and 6 Al, 2.1 Å deep: 72.27", "Ni bonded to 8 Al and 6 Ni, 2.1 Å deep: 852.83"], "structure": {"about": "In Å, with z along the outward normal. The atoms with lines are numbered, and the rest of the species and the slab's nearest atoms follow.", "cell_ang": [[11.43, 0.0, 0.0], [-5.715, 8.082, 0.0], [0.0, 0.0, 18.0]], "atoms": ["Cl1 0.00 0.00 0.00", "S2 1.84 -5.50 0.01", "O3 0.45 -6.39 0.11", "Cl4 -1.22 -3.37 0.10", "Ni5 -1.53 -4.64 -1.92", "Al6 -2.89 -2.56 -1.72", "Ni7 1.60 -4.49 -1.89", "Ni8 -1.42 -0.57 -1.94", "Al -0.04 -6.67 -1.59", "Al 0.03 1.56 -1.71", "Al -2.84 -4.63 -3.85", "Al 0.04 -2.66 -1.76", "Al 2.91 -6.65 -1.73", "Al 2.89 -4.64 -3.86", "Al -2.83 -0.58 -3.84", "Al 2.95 -2.54 -1.71", "Al 0.03 -0.59 -3.84", "Al -2.86 -6.65 -1.77", "Al 0.03 -4.63 -3.77", "Ni -4.27 -0.58 -1.96", "Ni 1.44 -0.61 -1.88", "Ni -4.29 -4.58 -1.96", "Ni -1.42 -2.59 -3.76", "Ni -4.28 -2.61 -3.86", "Ni 1.48 -2.62 -3.79", "Ni -1.39 1.44 -3.79", "Ni -1.39 -6.63 -3.79", "Ni 4.39 -4.56 -1.98", "Al -5.68 -2.56 -1.68", "Ni 1.44 -6.65 -3.76", "Ni 4.30 -0.57 -1.95"]}, "run_times": ["the ground state of a slab in VASP, in PBEsol and then RPBE and then r²SCAN (68 atoms): 903 s on 16 vCPUs (AMD EPYC).", "a core hole of a slab in VASP, in PBEsol and then RPBE and then r²SCAN, 8 runs (68 atoms): 623 to 1,167 s each on 16 vCPUs (AMD EPYC, Intel Xeon)."]}